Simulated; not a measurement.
{"material": "rutile TiO₂, as a (110) film strained 25% of the way to the lattice of SnO₂", "wanted": "its permittivity, soft modes and gap, as a capacitor's dielectric", "series": ["rutile TiO₂, as a (110) film strained 25% of the way to the lattice of an electrode: the electrode changes", "rutile TiO₂, as a (hkl) film strained 25% of the way to the lattice of SnO₂: the film's plane changes", "rutile TiO₂, as a (110) film strained towards the lattice of SnO₂: the share of the misfit changes"], "method": "Plane-wave PAW DFT in VASP 6.6.1 (a patched build, r10), at 0 K and without spin, in a neutral periodic cell, Ti₈O₁₆. It has a cutoff of 600 eV, mostly the GW potentials, a correction for Pulay stress, and 16 k-points, moved a quarter of a step off Γ. The learned potential PET-MAD searched for distortions from 33 shaken starts, and PBEsol relaxed its lowest minimum. As that was polar, PBEsol also relaxed three starts with rutile's vibration at (½, ½, ¼) in place of the polar shift, of which none ended clearly lower. Each functional relaxed the atoms and the lattice itself, and went on downhill wherever a vibration at Γ was unstable, alone or with a strain, whose stiffness was taken from the learned potential. So only distortions with this cell's period were tried. The film is a bulk cell with no surfaces, which can stretch and shear out of its plane. Its strain is counted from the stress-free cell's lattice in the same functional, made tetragonal at its own volume, and is positive in tension. The electrode gives only its lattice, which is relaxed in that functional without spin. The misfit is between the two crystals' lattices, each averaged to its ideal phase's symmetry. Force constants are by central differences: along all 69 directions in PBEsol, and along the soft and polar ones (22 in r²SCAN+rVV10 and 25 in the LDA) in the others, with PBEsol's between the rest. Optical permittivities and Born charges are by perturbation theory, which VASP doesn't have for meta-GGAs. So each permittivity that is labelled r²SCAN+rVV10 has that functional's structure and forces, but PBEsol's optical part and Born charges on that structure. For fields of 1 MV/cm, the atoms are relaxed at fixed strain under the field's forces on their zero-field Born charges, with the symmetry that the field leaves. Gaps are on a finer mesh through Γ. A hybrid's is for the r²SCAN+rVV10 structure, as PBEsol's gap there plus the hybrid's change from it on a coarse mesh. The dielectric-dependent hybrid is PBE0 with its share of exact exchange set to 1 over PBEsol's mean optical permittivity there.", "definitions": "Permittivities are relative and at fixed strain, for one domain with classical ions at 0 K, and have no part from moving walls, hopping defects or carriers. a, b and c are the conventional axes of the ideal rutile structure, as this cell deforms them. Where it shears them, values along a, b and c are along the three perpendicular directions that lie nearest to them. A mean is a third of the trace. A numerical range is for every force constant being 0.1 eV/Å² stiffer or softer, and a permittivity is given as over a value where a direction that carries a dipole is too flat to resolve. The permittivity between two fields is the change in electric displacement over the change in field, each applied to the relaxed cell. An axis's soft mode is the lowest transverse vibration that gives at least a tenth of the ions' permittivity along it, or else the one that gives most. Where several give about a tenth, a slight change in the forces can change which that is. Even with no strain, a film's plane can split equal vibrations, and so their share. A negative frequency is an imaginary one. A polar distortion is one that allows a polarisation which the ions on their ideal sites wouldn't, and may be only a dopant's off-centring. Shifts are from the nearest ideal sites, less the anions' mean shift. Their polarisation has no part from the electrons, and includes that of the atoms that move around a dopant or vacancy, which isn't ferroelectricity. Space groups hold within 0.012 Å, and coordinations are Hoppe's effective ones. A cell's framework is the bonds of the cations on Ti's sites, up to 1.3 times each one's mean length. The cell counts as its phase while it keeps most of the ideal framework's bonds, gains few others, and keeps roughly its shape, so it may be tilted, distorted, or rebuilt around a dopant.", "known_errors": ["Against measurements, where the first method is judged by marks that were set beforehand. In these checks alone, a cell with any polar distortion counts as having a 1/ε of 0, since none of the measured crystals is ferroelectric.", "1/ε of rutile, anatase, SnO₂ and GeO₂ at room temperature, in r²SCAN+rVV10, PBEsol and the LDA: 7 values are off by a mean 27%, 31% and 21%, or with signs −23%, −31% and −19% (mark 20%). That misses.", "1/ε of rutile, titanates and BaZrO₃ under 50 K, in r²SCAN+rVV10, PBEsol and the LDA: 6 values are off by a mean 32%, 49% and 31%, or with signs −27%, −49% and −2.7% (mark 20%). That misses.", "1/ε between undoped oxides or their axes, in r²SCAN+rVV10, PBEsol and the LDA: 20 changes are off by 23%, 24% and 26% of their mean size (mark 50%); the sign is right in 20, 20 and 20 of 20 (mark 80%). That passes. Scored again afterwards, with each polar cell's own permittivity: 20 changes are off by 24%, 26% and 26% of their mean size; the sign is right in 20, 19 and 20 of 20.", "Anatase's soft mode under strain, with no measurement on strained rutile, in r²SCAN+rVV10, PBEsol and the LDA: 3 changes are off by 113%, 121% and 62% of their mean size (mark 50%); the sign is right in 3, 3 and 3 of 3 (mark 100%). That misses.", "SrTiO₃'s permittivity between ±1 MV/cm at room temperature, from a fit that is probably extrapolated, and which of two directions in rutile a field lowers more, in r²SCAN+rVV10, PBEsol and the LDA: 1 value is off by 39%, 54% and 17%, or with signs 39%, 54% and 17% (mark 30%); the sign is right in 1, 1 and 1 of 1 (mark 100%). That misses.", "Undoped oxides' soft modes at room temperature, in r²SCAN+rVV10, PBEsol and the LDA: 11 values are off by a mean 17%, 27% and 15%, or with signs −14%, −27% and −9% (mark 15%). That misses.", "Lattice constants from rutile to RuO₂, IrO₂ and SnO₂, in r²SCAN+rVV10, PBEsol and the LDA: 6 changes are off by 10%, 17% and 16% of their mean size (mark 20%); the sign is right in 6, 6 and 6 of 6 (mark 100%). That passes.", "Undoped oxides' lattice constants at room temperature, in r²SCAN+rVV10, PBEsol and the LDA: 12 values are off by a mean 0.2%, 0.3% and 1.2%, or with signs −0.2%, −0.3% and −1.2% (mark 0.5%). That passes.", "Undoped oxides' optical permittivity, which for the first method is PBEsol's on its structure, in r²SCAN+rVV10, PBEsol and the LDA: 7 values are off by a mean 15%, 16% and 15%, or with signs 15%, 16% and 15% (mark 10%). That misses.", "Undoped oxides' gaps, mostly optical ones, in HSE06, the dielectric-dependent hybrid, r²SCAN+rVV10, PBEsol and the LDA: 18 values are off by a mean 8%, 6%, 29%, 42% and 40%, or with signs −2.6%, 3.0%, −29%, −42% and −40% (mark 10%); 11 changes are off by 38%, 20%, 38%, 48% and 43% of their mean size (mark 50%); the sign is right in 10, 11, 10, 9 and 10 of 11 (mark 80%). That passes.", "Undoped rutile TiO₂ is much too soft here. Its permittivity in r²SCAN+rVV10 is about 270 along a and 440 along c, against a measured 90 and 167 at room temperature, and 115 and 251 at 4 K (Samara and Peercy). So it probably turns polar too readily with strain or dopants. In PBEsol even the stress-free crystal distorts, by its vibration at (½, ½, ¼), which the real one doesn't.", "A ferroelectric cell's permittivity is that of one frozen domain. So a dopant or strain that makes it more polar can lower it here, and yet raise it at room temperature, by bringing the Curie point nearer. No such permittivity has a check against measurements.", "A finer k-mesh moved a soft mode's force constant by up to 0.1 eV/Å² in rutile, anatase and SrTiO₃, which is about 3% of a permittivity of 100, and 30% of one of 1,000. Equivalent axes can differ by as much. Four cases were repeated whole on finer meshes, which moved their gaps by under 1%.", "In the first 63 repeats in Quantum ESPRESSO, with other potentials, PBEsol's 1/ε differed by a median 3%. Soft crystals differed more: KTaO₃'s permittivity was about 330 here and 2,500 there, and BaO's 109 and 75.", "The learned potential slightly favours polar forms. Of the first 135 cells that were searched again from another seed, two ended lower, by 1 and 4 meV per formula unit. "], "doubts": ["Some of these results are doubtful; see the notes after them."], "static_permittivity_normal_to_the_film": {"PBEsol": 123, "LDA": 142}, "principal_static_permittivities": {"PBEsol": [123, 245, 740], "LDA": [142, 233, 1130]}, "optical_permittivity_along_a_b_c": {"PBEsol": [7.18, 7.18, 8.27], "LDA": [7.36, 7.36, 8.71]}, "normal to the film": {"static_permittivity's_numerical_range": {"PBEsol": [119, 127], "LDA": [137, 147]}, "permittivity_between_fields_of_±1_MV_per_cm": {"PBEsol": 189, "LDA": 137}, "polarisation_gained_in_each_field_uC_per_cm2": {"PBEsol": [16.69, 16.69], "LDA": [12.07, 12.07]}, "energy_stored_in_each_field_J_per_cm3": {"PBEsol": [9.68, 9.68], "LDA": [5.92, 5.92]}}, "its_share_of_the_ions'_permittivity": {"PBEsol": [0.26, 0.26, 0.81], "LDA": [0.33, 0.33, 0.79]}, "the_cell's_lowest_and_highest_optical_vibration_per_cm": {"PBEsol": [21, 791]}, "gap_eV": {"PBEsol": 1.97, "LDA": 1.86, "HSE06": 3.41, "dielectric-dependent hybrid": 3.03}, "dielectric-dependent_hybrid's_share_of_exact_exchange": 0.129, "space_group": {"r²SCAN+rVV10": "Imma", "PBEsol": "Ima2, with a polar distortion", "LDA": "Ima2, with a polar distortion"}, "a_b_c_A": {"PBEsol": [4.595, 4.595, 3.007], "LDA": [4.551, 4.551, 2.987]}, "angles_deg": {"PBEsol": [90.0, 90.0, 91.0], "LDA": [90.0, 90.0, 91.1]}, "volume_per_formula_unit_A3": {"PBEsol": 31.75, "LDA": 30.93}, "polarisation_of_the_ions'_shifts_by_formal_charges_uC_per_cm2": {"PBEsol": 21.9, "LDA": 7.9}, "as_a_film": {"normal_along_a_b_c": [0.71, 0.71, 0.0], "electrode's_a_c_A": {"PBEsol": [4.769, 3.211], "LDA": [4.724, 3.192]}, "strain_of_a_c_that_sets_the_plane_percent": {"PBEsol": [0.96, 2.32], "LDA": [0.95, 2.34]}, "energy_over_the_stress-free_cell_meV_per_formula_unit": {"PBEsol": 25.6, "LDA": 31.0}}, "notes_on_the_results": {"doubts": ["The cell has a polar distortion in PBEsol and the LDA but not in r²SCAN+rVV10, so their static permittivities lie on opposite sides of a polar instability.", "In PBEsol a field of 1 MV/cm polarises it over 50% more than its static permittivity would, so it's probably driven into or near another form, and may not come back.", "In PBEsol and the LDA the cell is polar, so its permittivity may be a frozen ferroelectric's, and far from that at room temperature.", "In r²SCAN+rVV10 and the LDA a vibration is so flat that the space group, and the directions of any tilts or polarisation, aren't settled."]}, "run_times": ["a search with the learned potential PET-MAD, 3 runs (12 to 24 atoms): 35 to 67 s each on 16 vCPUs (AMD EPYC).", "PBEsol relaxation in VASP, 13 runs (12 to 24 atoms): 206 to 1,236 s each on 16 vCPUs (AMD EPYC, Intel Xeon).", "PBEsol forces on displaced atoms in VASP, 12 runs (24 atoms): 512 to 1,150 s each on 16 vCPUs (AMD EPYC, Intel Xeon).", "r²SCAN+rVV10 relaxation in VASP, 7 runs (12 to 24 atoms): 706 to 1,492 s each on 16 vCPUs (AMD EPYC, Intel Xeon).", "PBEsol permittivity and Born charges by perturbation theory in VASP, 3 runs (24 atoms): 903 to 1,255 s each on 16 vCPUs (AMD EPYC).", "r²SCAN+rVV10 forces on displaced atoms in VASP, 10 runs (24 atoms): 390 to 1,047 s each on 16 vCPUs (AMD EPYC, Intel Xeon).", "r²SCAN+rVV10 relaxation under constant forces in VASP, 2 runs (24 atoms): 765 to 1,733 s each on 16 vCPUs (AMD EPYC).", "r²SCAN+rVV10 levels on a fine mesh in VASP (24 atoms): 479 s on 16 vCPUs (AMD EPYC).", "PBEsol relaxation under constant forces in VASP (24 atoms): 1,015 s on 16 vCPUs (AMD EPYC).", "PBEsol levels on a fine mesh in VASP, 3 runs (24 atoms): 177 to 295 s each on 16 vCPUs (AMD EPYC).", "LDA relaxation in VASP, 3 runs (12 to 24 atoms): 656 to 879 s each on 16 vCPUs (AMD EPYC, Intel Xeon).", "LDA forces on displaced atoms in VASP, 4 runs (24 atoms): 286 to 1,008 s each on 16 vCPUs (AMD EPYC, Intel Xeon).", "LDA permittivity and Born charges by perturbation theory in VASP (24 atoms): 852 s on 16 vCPUs (Intel Xeon).", "LDA relaxation under constant forces in VASP (24 atoms): 749 s on 16 vCPUs (Intel Xeon).", "LDA levels on a fine mesh in VASP (24 atoms): 203 s on 16 vCPUs (AMD EPYC).", "HSE06 single point in VASP, 2 runs (24 atoms): 609 to 667 s each on 32 vCPUs (AMD EPYC).", "dielectric-dependent hybrid single point in VASP (24 atoms): 364 s on 32 vCPUs (Intel Xeon)."]}